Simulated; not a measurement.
{"series": "Quadrupole couplings: pairs of H in oxygen vacancies in amorphous In–Ga–Zn oxides with Ga:Zn = 2:1", "what_changes": "In's share of the cations, and the rate of cooling where the members' names differ in it", "about": "These values are gathered from the members' own records, and the series may have further members that aren't given here. A pair of members is compared in the methods that have both. The methods disagree on it if two put it in opposite orders, each by more than any stated margin, and it's otherwise too close to tell if one is within that margin. Signs are counted likewise. A percentage is null where the mean size is within the margin. Agreement between methods doesn't show that they're right.", "quantities": [{"quantity": "the mean over a film of the size of ²H's C_Q at a hydroxyl's H at charge +2, in MHz", "methods_and_checks": ["Plane-wave PAW DFT in VASP 6.6.1, with the potentials In_d, Ga_d_GW, Zn, O and H, at 450 eV, in a periodic amorphous cell of about 72 metal atoms, made self-consistent at the one k-point (¼, ¼, ¼). Each run begins with a rough one in PBEsol, which in a charged cell gives a BRMIX warning, as it starts from neutral atoms. Every run is a single point at a structure that r²SCAN relaxed in our DFT code, in a cell that a learned potential had quenched. A defect's structure is a minimum from a search about one site. It needn't be the lowest there, nor its charge the stable one. The cell has one defect for about 100 O, and a uniform background cancels any charge. Its O are matched to the perfect film's by the least movement, which also names any vacant site, and a distance from the defect is from the nearest of that site and its H. r²SCAN and LAK are meta-GGAs, and HSE06 is a screened hybrid. A quadrupole coupling, as NMR sees it, is C_Q = eQV_zz/h, where V_zz is the largest principal value in size of the electric field gradient at the nucleus, with the atoms at rest and no spin. η is that tensor's asymmetry, from 0 to 1, and near 1 the sign of C_Q means little. Q is 2.85783 for ²H, −25.58 for ¹⁷O, 772 for ¹¹⁵In, 107 for ⁷¹Ga and 122 for ⁶⁷Zn, in mb (Pyykkö, Mol. Phys. 116, 1328, 2018), the last good to 8%. The cores are frozen, so their polarisation is left out. The atoms described are any H, any hydroxyl's O, the nearest metal to any H on metal and, where electrons are trapped, the nearby metal or pair of metals whose spheres gain most s electrons in r²SCAN. Beside an H, those must also match the metals that hold the electrons in our DFT code. If that leaves no O or no metal, the most changed one is added, which is that within 4 Å whose 1s level the defect moves most, up or down. In, Ga and Zn count as bonded to O within 2.65, 2.35 and 2.5 Å, and to H within 2.45, 2.2 and 2.25, and H to O within 1.3. Against PySCF's r²SCAN with all electrons in 11 small molecules, the gradients at In, Ga and Zn were on average 10 to 12% too small with the usual potentials, and 2 to 4% with semicore ones, which free the next s and p shells. With either they were about 4% too small at O, and 3% too large at H. In four cells of amorphous InGaZnO₄, semicore potentials raised In's by 10%, Ga's by 9% and Zn's by 4%. No value here is corrected for that. In five defects' cells with the usual potentials, a cutoff of 600 eV or four k-points moved an element's in r²SCAN by under 1% on average. No larger cell was tried, and no second code has repeated a film. Against seven measured couplings of Zn, Ga and O in crystalline oxides and hydroxides, r²SCAN's median miss was 20%, which misses our bar of 15%, LAK's 20% and HSE06's 18%. r²SCAN's were 20 to 26% too small at three Ga, 43% at the one Zn, and up to 17% too large at three O. With semicore potentials, which we tried afterwards, its median miss was 18%. We found none at In or H, or in a film. Sites with no such form, which can be most of them, give no value. Two sites that lead to one form count once, and a quantity is over those that have it in all its methods. The methods share their atoms, so they can agree on a difference that is only the sample's scatter."], "members": [{"member": "In:Ga:Zn = 0:2:1, cooled at 10 K/ps", "note": "Over 8 values, with a standard error of about 0.014. In 4, the form leaves a lasting rearrangement of the film.", "r²SCAN": 0.251, "LAK": 0.251, "HSE06": 0.252}, {"member": "In:Ga:Zn = 1:2:1, cooled at 10 K/ps", "note": "Over 8 values, with a standard error of about 0.021. In 2, the form leaves a lasting rearrangement of the film.", "r²SCAN": 0.229, "LAK": 0.228, "HSE06": 0.23}, {"member": "In:Ga:Zn = 3:2:1, cooled at 10 K/ps", "note": "Over 8 values, with a standard error of about 0.025.", "r²SCAN": 0.225, "LAK": 0.223, "HSE06": 0.225}], "agreement": {"margin": 0.035, "all methods": {"on_each_member's_sign": {"agree": 3, "disagree": 0}, "on_each_pair's_order": {"agree": 0, "disagree": 0, "too_close_to_tell": 3}}, "LAK against r²SCAN": {"on_each_member's_sign": {"agree": 3, "disagree": 0}, "on_each_pair's_order": {"agree": 0, "disagree": 0, "too_close_to_tell": 3}, "mean_difference": -0.001, "mean_absolute_difference_as_percent_of_the_mean_size": 0.4, "mean_absolute_difference_in_changes_between_members_as_percent_of_their_mean_size": null}, "HSE06 against r²SCAN": {"on_each_member's_sign": {"agree": 3, "disagree": 0}, "on_each_pair's_order": {"agree": 0, "disagree": 0, "too_close_to_tell": 3}, "mean_difference": 0.000667, "mean_absolute_difference_as_percent_of_the_mean_size": 0.3, "mean_absolute_difference_in_changes_between_members_as_percent_of_their_mean_size": null}}}, {"quantity": "the mean over a film of the size of ²H's C_Q at an H on metal at charge +2, in MHz", "methods_and_checks": ["Plane-wave PAW DFT in VASP 6.6.1, with the potentials In_d, Ga_d_GW, Zn, O and H, at 450 eV, in a periodic amorphous cell of about 72 metal atoms, made self-consistent at the one k-point (¼, ¼, ¼). Each run begins with a rough one in PBEsol, which in a charged cell gives a BRMIX warning, as it starts from neutral atoms. Every run is a single point at a structure that r²SCAN relaxed in our DFT code, in a cell that a learned potential had quenched. A defect's structure is a minimum from a search about one site. It needn't be the lowest there, nor its charge the stable one. The cell has one defect for about 100 O, and a uniform background cancels any charge. Its O are matched to the perfect film's by the least movement, which also names any vacant site, and a distance from the defect is from the nearest of that site and its H. r²SCAN and LAK are meta-GGAs, and HSE06 is a screened hybrid. A quadrupole coupling, as NMR sees it, is C_Q = eQV_zz/h, where V_zz is the largest principal value in size of the electric field gradient at the nucleus, with the atoms at rest and no spin. η is that tensor's asymmetry, from 0 to 1, and near 1 the sign of C_Q means little. Q is 2.85783 for ²H, −25.58 for ¹⁷O, 772 for ¹¹⁵In, 107 for ⁷¹Ga and 122 for ⁶⁷Zn, in mb (Pyykkö, Mol. Phys. 116, 1328, 2018), the last good to 8%. The cores are frozen, so their polarisation is left out. The atoms described are any H, any hydroxyl's O, the nearest metal to any H on metal and, where electrons are trapped, the nearby metal or pair of metals whose spheres gain most s electrons in r²SCAN. Beside an H, those must also match the metals that hold the electrons in our DFT code. If that leaves no O or no metal, the most changed one is added, which is that within 4 Å whose 1s level the defect moves most, up or down. In, Ga and Zn count as bonded to O within 2.65, 2.35 and 2.5 Å, and to H within 2.45, 2.2 and 2.25, and H to O within 1.3. Against PySCF's r²SCAN with all electrons in 11 small molecules, the gradients at In, Ga and Zn were on average 10 to 12% too small with the usual potentials, and 2 to 4% with semicore ones, which free the next s and p shells. With either they were about 4% too small at O, and 3% too large at H. In four cells of amorphous InGaZnO₄, semicore potentials raised In's by 10%, Ga's by 9% and Zn's by 4%. No value here is corrected for that. In five defects' cells with the usual potentials, a cutoff of 600 eV or four k-points moved an element's in r²SCAN by under 1% on average. No larger cell was tried, and no second code has repeated a film. Against seven measured couplings of Zn, Ga and O in crystalline oxides and hydroxides, r²SCAN's median miss was 20%, which misses our bar of 15%, LAK's 20% and HSE06's 18%. r²SCAN's were 20 to 26% too small at three Ga, 43% at the one Zn, and up to 17% too large at three O. With semicore potentials, which we tried afterwards, its median miss was 18%. We found none at In or H, or in a film. Sites with no such form, which can be most of them, give no value. Two sites that lead to one form count once, and a quantity is over those that have it in all its methods. The methods share their atoms, so they can agree on a difference that is only the sample's scatter."], "members": [{"member": "In:Ga:Zn = 0:2:1, cooled at 10 K/ps", "note": "Over 8 values, with a standard error of about 0.004. In 4, the form leaves a lasting rearrangement of the film.", "r²SCAN": 0.074, "LAK": 0.077, "HSE06": 0.076}, {"member": "In:Ga:Zn = 1:2:1, cooled at 10 K/ps", "note": "Over 8 values, with a standard error of about 0.006. In 2, the form leaves a lasting rearrangement of the film.", "r²SCAN": 0.059, "LAK": 0.062, "HSE06": 0.061}, {"member": "In:Ga:Zn = 3:2:1, cooled at 10 K/ps", "note": "Over 8 values, with a standard error of about 0.007.", "r²SCAN": 0.064, "LAK": 0.066, "HSE06": 0.065}], "agreement": {"margin": 0.01, "all methods": {"on_each_member's_sign": {"agree": 3, "disagree": 0}, "on_each_pair's_order": {"agree": 1, "disagree": 0, "too_close_to_tell": 2}}, "LAK against r²SCAN": {"on_each_member's_sign": {"agree": 3, "disagree": 0}, "on_each_pair's_order": {"agree": 1, "disagree": 0, "too_close_to_tell": 2}, "mean_difference": 0.00267, "mean_absolute_difference_as_percent_of_the_mean_size": 4.1, "mean_absolute_difference_in_changes_between_members_as_percent_of_their_mean_size": null}, "HSE06 against r²SCAN": {"on_each_member's_sign": {"agree": 3, "disagree": 0}, "on_each_pair's_order": {"agree": 1, "disagree": 0, "too_close_to_tell": 2}, "mean_difference": 0.00167, "mean_absolute_difference_as_percent_of_the_mean_size": 2.5, "mean_absolute_difference_in_changes_between_members_as_percent_of_their_mean_size": null}}}, {"quantity": "the mean over a film of the size of ²H's C_Q at an H on metal at charge 0, in MHz", "methods_and_checks": ["Plane-wave PAW DFT in VASP 6.6.1, with the potentials In_d, Ga_d_GW, Zn, O and H, at 450 eV, in a periodic amorphous cell of about 72 metal atoms, made self-consistent at the one k-point (¼, ¼, ¼). Each run begins with a rough one in PBEsol, which in a charged cell gives a BRMIX warning, as it starts from neutral atoms. Every run is a single point at a structure that r²SCAN relaxed in our DFT code, in a cell that a learned potential had quenched. A defect's structure is a minimum from a search about one site. It needn't be the lowest there, nor its charge the stable one. The cell has one defect for about 100 O, and a uniform background cancels any charge. Its O are matched to the perfect film's by the least movement, which also names any vacant site, and a distance from the defect is from the nearest of that site and its H. r²SCAN and LAK are meta-GGAs, and HSE06 is a screened hybrid. A quadrupole coupling, as NMR sees it, is C_Q = eQV_zz/h, where V_zz is the largest principal value in size of the electric field gradient at the nucleus, with the atoms at rest and no spin. η is that tensor's asymmetry, from 0 to 1, and near 1 the sign of C_Q means little. Q is 2.85783 for ²H, −25.58 for ¹⁷O, 772 for ¹¹⁵In, 107 for ⁷¹Ga and 122 for ⁶⁷Zn, in mb (Pyykkö, Mol. Phys. 116, 1328, 2018), the last good to 8%. The cores are frozen, so their polarisation is left out. The atoms described are any H, any hydroxyl's O, the nearest metal to any H on metal and, where electrons are trapped, the nearby metal or pair of metals whose spheres gain most s electrons in r²SCAN. Beside an H, those must also match the metals that hold the electrons in our DFT code. If that leaves no O or no metal, the most changed one is added, which is that within 4 Å whose 1s level the defect moves most, up or down. In, Ga and Zn count as bonded to O within 2.65, 2.35 and 2.5 Å, and to H within 2.45, 2.2 and 2.25, and H to O within 1.3. Against PySCF's r²SCAN with all electrons in 11 small molecules, the gradients at In, Ga and Zn were on average 10 to 12% too small with the usual potentials, and 2 to 4% with semicore ones, which free the next s and p shells. With either they were about 4% too small at O, and 3% too large at H. In four cells of amorphous InGaZnO₄, semicore potentials raised In's by 10%, Ga's by 9% and Zn's by 4%. No value here is corrected for that. In five defects' cells with the usual potentials, a cutoff of 600 eV or four k-points moved an element's in r²SCAN by under 1% on average. No larger cell was tried, and no second code has repeated a film. Against seven measured couplings of Zn, Ga and O in crystalline oxides and hydroxides, r²SCAN's median miss was 20%, which misses our bar of 15%, LAK's 20% and HSE06's 18%. r²SCAN's were 20 to 26% too small at three Ga, 43% at the one Zn, and up to 17% too large at three O. With semicore potentials, which we tried afterwards, its median miss was 18%. We found none at In or H, or in a film. Sites with no such form, which can be most of them, give no value. Two sites that lead to one form count once, and a quantity is over those that have it in all its methods. The methods share their atoms, so they can agree on a difference that is only the sample's scatter."], "members": [{"member": "In:Ga:Zn = 0:2:1, cooled at 10 K/ps", "note": "Over 16 values, with a standard error of about 0.003.", "r²SCAN": 0.078, "LAK": 0.082, "HSE06": 0.08}, {"member": "In:Ga:Zn = 1:2:1, cooled at 10 K/ps", "note": "Over 16 values, with a standard error of about 0.004. In 6, the form leaves a lasting rearrangement of the film.", "r²SCAN": 0.068, "LAK": 0.07, "HSE06": 0.069}, {"member": "In:Ga:Zn = 3:2:1, cooled at 10 K/ps", "note": "Over 16 values, with a standard error of about 0.004. In 4, the form leaves a lasting rearrangement of the film.", "r²SCAN": 0.072, "LAK": 0.074, "HSE06": 0.073}], "agreement": {"margin": 0.006, "all methods": {"on_each_member's_sign": {"agree": 3, "disagree": 0}, "on_each_pair's_order": {"agree": 1, "disagree": 0, "too_close_to_tell": 2}}, "LAK against r²SCAN": {"on_each_member's_sign": {"agree": 3, "disagree": 0}, "on_each_pair's_order": {"agree": 1, "disagree": 0, "too_close_to_tell": 2}, "mean_difference": 0.00267, "mean_absolute_difference_as_percent_of_the_mean_size": 3.7, "mean_absolute_difference_in_changes_between_members_as_percent_of_their_mean_size": 20.0}, "HSE06 against r²SCAN": {"on_each_member's_sign": {"agree": 3, "disagree": 0}, "on_each_pair's_order": {"agree": 1, "disagree": 0, "too_close_to_tell": 2}, "mean_difference": 0.00133, "mean_absolute_difference_as_percent_of_the_mean_size": 1.8, "mean_absolute_difference_in_changes_between_members_as_percent_of_their_mean_size": 10.0}}}, {"quantity": "the mean over a film of the size of ¹⁷O's C_Q at a hydroxyl's O at charge +2, in MHz", "methods_and_checks": ["Plane-wave PAW DFT in VASP 6.6.1, with the potentials In_d, Ga_d_GW, Zn, O and H, at 450 eV, in a periodic amorphous cell of about 72 metal atoms, made self-consistent at the one k-point (¼, ¼, ¼). Each run begins with a rough one in PBEsol, which in a charged cell gives a BRMIX warning, as it starts from neutral atoms. Every run is a single point at a structure that r²SCAN relaxed in our DFT code, in a cell that a learned potential had quenched. A defect's structure is a minimum from a search about one site. It needn't be the lowest there, nor its charge the stable one. The cell has one defect for about 100 O, and a uniform background cancels any charge. Its O are matched to the perfect film's by the least movement, which also names any vacant site, and a distance from the defect is from the nearest of that site and its H. r²SCAN and LAK are meta-GGAs, and HSE06 is a screened hybrid. A quadrupole coupling, as NMR sees it, is C_Q = eQV_zz/h, where V_zz is the largest principal value in size of the electric field gradient at the nucleus, with the atoms at rest and no spin. η is that tensor's asymmetry, from 0 to 1, and near 1 the sign of C_Q means little. Q is 2.85783 for ²H, −25.58 for ¹⁷O, 772 for ¹¹⁵In, 107 for ⁷¹Ga and 122 for ⁶⁷Zn, in mb (Pyykkö, Mol. Phys. 116, 1328, 2018), the last good to 8%. The cores are frozen, so their polarisation is left out. The atoms described are any H, any hydroxyl's O, the nearest metal to any H on metal and, where electrons are trapped, the nearby metal or pair of metals whose spheres gain most s electrons in r²SCAN. Beside an H, those must also match the metals that hold the electrons in our DFT code. If that leaves no O or no metal, the most changed one is added, which is that within 4 Å whose 1s level the defect moves most, up or down. In, Ga and Zn count as bonded to O within 2.65, 2.35 and 2.5 Å, and to H within 2.45, 2.2 and 2.25, and H to O within 1.3. Against PySCF's r²SCAN with all electrons in 11 small molecules, the gradients at In, Ga and Zn were on average 10 to 12% too small with the usual potentials, and 2 to 4% with semicore ones, which free the next s and p shells. With either they were about 4% too small at O, and 3% too large at H. In four cells of amorphous InGaZnO₄, semicore potentials raised In's by 10%, Ga's by 9% and Zn's by 4%. No value here is corrected for that. In five defects' cells with the usual potentials, a cutoff of 600 eV or four k-points moved an element's in r²SCAN by under 1% on average. No larger cell was tried, and no second code has repeated a film. Against seven measured couplings of Zn, Ga and O in crystalline oxides and hydroxides, r²SCAN's median miss was 20%, which misses our bar of 15%, LAK's 20% and HSE06's 18%. r²SCAN's were 20 to 26% too small at three Ga, 43% at the one Zn, and up to 17% too large at three O. With semicore potentials, which we tried afterwards, its median miss was 18%. We found none at In or H, or in a film. Sites with no such form, which can be most of them, give no value. Two sites that lead to one form count once, and a quantity is over those that have it in all its methods. The methods share their atoms, so they can agree on a difference that is only the sample's scatter."], "members": [{"member": "In:Ga:Zn = 0:2:1, cooled at 10 K/ps", "note": "Over 8 values, with a standard error of about 0.37. In 4, the form leaves a lasting rearrangement of the film.", "r²SCAN": 6.06, "LAK": 6.09, "HSE06": 6.14}, {"member": "In:Ga:Zn = 1:2:1, cooled at 10 K/ps", "note": "Over 8 values, with a standard error of about 0.27. In 2, the form leaves a lasting rearrangement of the film.", "r²SCAN": 5.74, "LAK": 5.77, "HSE06": 5.83}, {"member": "In:Ga:Zn = 3:2:1, cooled at 10 K/ps", "note": "Over 8 values, with a standard error of about 0.48.", "r²SCAN": 5.45, "LAK": 5.57, "HSE06": 5.52}], "agreement": {"margin": 0.67, "all methods": {"on_each_member's_sign": {"agree": 3, "disagree": 0}, "on_each_pair's_order": {"agree": 0, "disagree": 0, "too_close_to_tell": 3}}, "LAK against r²SCAN": {"on_each_member's_sign": {"agree": 3, "disagree": 0}, "on_each_pair's_order": {"agree": 0, "disagree": 0, "too_close_to_tell": 3}, "mean_difference": 0.06, "mean_absolute_difference_as_percent_of_the_mean_size": 1.0, "mean_absolute_difference_in_changes_between_members_as_percent_of_their_mean_size": null}, "HSE06 against r²SCAN": {"on_each_member's_sign": {"agree": 3, "disagree": 0}, "on_each_pair's_order": {"agree": 0, "disagree": 0, "too_close_to_tell": 3}, "mean_difference": 0.08, "mean_absolute_difference_as_percent_of_the_mean_size": 1.4, "mean_absolute_difference_in_changes_between_members_as_percent_of_their_mean_size": null}}}, {"quantity": "the mean over a film of the size of ¹⁷O's C_Q at the most changed O within 4 Å at charge 0, in MHz", "methods_and_checks": ["Plane-wave PAW DFT in VASP 6.6.1, with the potentials In_d, Ga_d_GW, Zn, O and H, at 450 eV, in a periodic amorphous cell of about 72 metal atoms, made self-consistent at the one k-point (¼, ¼, ¼). Each run begins with a rough one in PBEsol, which in a charged cell gives a BRMIX warning, as it starts from neutral atoms. Every run is a single point at a structure that r²SCAN relaxed in our DFT code, in a cell that a learned potential had quenched. A defect's structure is a minimum from a search about one site. It needn't be the lowest there, nor its charge the stable one. The cell has one defect for about 100 O, and a uniform background cancels any charge. Its O are matched to the perfect film's by the least movement, which also names any vacant site, and a distance from the defect is from the nearest of that site and its H. r²SCAN and LAK are meta-GGAs, and HSE06 is a screened hybrid. A quadrupole coupling, as NMR sees it, is C_Q = eQV_zz/h, where V_zz is the largest principal value in size of the electric field gradient at the nucleus, with the atoms at rest and no spin. η is that tensor's asymmetry, from 0 to 1, and near 1 the sign of C_Q means little. Q is 2.85783 for ²H, −25.58 for ¹⁷O, 772 for ¹¹⁵In, 107 for ⁷¹Ga and 122 for ⁶⁷Zn, in mb (Pyykkö, Mol. Phys. 116, 1328, 2018), the last good to 8%. The cores are frozen, so their polarisation is left out. The atoms described are any H, any hydroxyl's O, the nearest metal to any H on metal and, where electrons are trapped, the nearby metal or pair of metals whose spheres gain most s electrons in r²SCAN. Beside an H, those must also match the metals that hold the electrons in our DFT code. If that leaves no O or no metal, the most changed one is added, which is that within 4 Å whose 1s level the defect moves most, up or down. In, Ga and Zn count as bonded to O within 2.65, 2.35 and 2.5 Å, and to H within 2.45, 2.2 and 2.25, and H to O within 1.3. Against PySCF's r²SCAN with all electrons in 11 small molecules, the gradients at In, Ga and Zn were on average 10 to 12% too small with the usual potentials, and 2 to 4% with semicore ones, which free the next s and p shells. With either they were about 4% too small at O, and 3% too large at H. In four cells of amorphous InGaZnO₄, semicore potentials raised In's by 10%, Ga's by 9% and Zn's by 4%. No value here is corrected for that. In five defects' cells with the usual potentials, a cutoff of 600 eV or four k-points moved an element's in r²SCAN by under 1% on average. No larger cell was tried, and no second code has repeated a film. Against seven measured couplings of Zn, Ga and O in crystalline oxides and hydroxides, r²SCAN's median miss was 20%, which misses our bar of 15%, LAK's 20% and HSE06's 18%. r²SCAN's were 20 to 26% too small at three Ga, 43% at the one Zn, and up to 17% too large at three O. With semicore potentials, which we tried afterwards, its median miss was 18%. We found none at In or H, or in a film. Sites with no such form, which can be most of them, give no value. Two sites that lead to one form count once, and a quantity is over those that have it in all its methods. The methods share their atoms, so they can agree on a difference that is only the sample's scatter."], "members": [{"member": "In:Ga:Zn = 0:2:1, cooled at 10 K/ps", "note": "Over 8 values, with a standard error of about 0.54.", "r²SCAN": 3.91, "LAK": 3.67, "HSE06": 4.06}, {"member": "In:Ga:Zn = 1:2:1, cooled at 10 K/ps", "note": "Over 8 values, with a standard error of about 0.53. In 3, the form leaves a lasting rearrangement of the film.", "r²SCAN": 4.04, "LAK": 3.78, "HSE06": 4.2}, {"member": "In:Ga:Zn = 3:2:1, cooled at 10 K/ps", "note": "Over 8 values, with a standard error of about 0.51. In 2, the form leaves a lasting rearrangement of the film.", "r²SCAN": 3.0, "LAK": 2.84, "HSE06": 3.16}], "agreement": {"margin": 0.76, "all methods": {"on_each_member's_sign": {"agree": 3, "disagree": 0}, "on_each_pair's_order": {"agree": 2, "disagree": 0, "too_close_to_tell": 1}}, "LAK against r²SCAN": {"on_each_member's_sign": {"agree": 3, "disagree": 0}, "on_each_pair's_order": {"agree": 2, "disagree": 0, "too_close_to_tell": 1}, "mean_difference": -0.22, "mean_absolute_difference_as_percent_of_the_mean_size": 6.0, "mean_absolute_difference_in_changes_between_members_as_percent_of_their_mean_size": null}, "HSE06 against r²SCAN": {"on_each_member's_sign": {"agree": 3, "disagree": 0}, "on_each_pair's_order": {"agree": 2, "disagree": 0, "too_close_to_tell": 1}, "mean_difference": 0.157, "mean_absolute_difference_as_percent_of_the_mean_size": 4.3, "mean_absolute_difference_in_changes_between_members_as_percent_of_their_mean_size": null}}}, {"quantity": "the mean over a film of the size of ⁷¹Ga's C_Q at the nearest metal to an H on metal at charge +2, in MHz", "methods_and_checks": ["Plane-wave PAW DFT in VASP 6.6.1, with the potentials In_d, Ga_d_GW, Zn, O and H, at 450 eV, in a periodic amorphous cell of about 72 metal atoms, made self-consistent at the one k-point (¼, ¼, ¼). Each run begins with a rough one in PBEsol, which in a charged cell gives a BRMIX warning, as it starts from neutral atoms. Every run is a single point at a structure that r²SCAN relaxed in our DFT code, in a cell that a learned potential had quenched. A defect's structure is a minimum from a search about one site. It needn't be the lowest there, nor its charge the stable one. The cell has one defect for about 100 O, and a uniform background cancels any charge. Its O are matched to the perfect film's by the least movement, which also names any vacant site, and a distance from the defect is from the nearest of that site and its H. r²SCAN and LAK are meta-GGAs, and HSE06 is a screened hybrid. A quadrupole coupling, as NMR sees it, is C_Q = eQV_zz/h, where V_zz is the largest principal value in size of the electric field gradient at the nucleus, with the atoms at rest and no spin. η is that tensor's asymmetry, from 0 to 1, and near 1 the sign of C_Q means little. Q is 2.85783 for ²H, −25.58 for ¹⁷O, 772 for ¹¹⁵In, 107 for ⁷¹Ga and 122 for ⁶⁷Zn, in mb (Pyykkö, Mol. Phys. 116, 1328, 2018), the last good to 8%. The cores are frozen, so their polarisation is left out. The atoms described are any H, any hydroxyl's O, the nearest metal to any H on metal and, where electrons are trapped, the nearby metal or pair of metals whose spheres gain most s electrons in r²SCAN. Beside an H, those must also match the metals that hold the electrons in our DFT code. If that leaves no O or no metal, the most changed one is added, which is that within 4 Å whose 1s level the defect moves most, up or down. In, Ga and Zn count as bonded to O within 2.65, 2.35 and 2.5 Å, and to H within 2.45, 2.2 and 2.25, and H to O within 1.3. Against PySCF's r²SCAN with all electrons in 11 small molecules, the gradients at In, Ga and Zn were on average 10 to 12% too small with the usual potentials, and 2 to 4% with semicore ones, which free the next s and p shells. With either they were about 4% too small at O, and 3% too large at H. In four cells of amorphous InGaZnO₄, semicore potentials raised In's by 10%, Ga's by 9% and Zn's by 4%. No value here is corrected for that. In five defects' cells with the usual potentials, a cutoff of 600 eV or four k-points moved an element's in r²SCAN by under 1% on average. No larger cell was tried, and no second code has repeated a film. Against seven measured couplings of Zn, Ga and O in crystalline oxides and hydroxides, r²SCAN's median miss was 20%, which misses our bar of 15%, LAK's 20% and HSE06's 18%. r²SCAN's were 20 to 26% too small at three Ga, 43% at the one Zn, and up to 17% too large at three O. With semicore potentials, which we tried afterwards, its median miss was 18%. We found none at In or H, or in a film. Sites with no such form, which can be most of them, give no value. Two sites that lead to one form count once, and a quantity is over those that have it in all its methods. The methods share their atoms, so they can agree on a difference that is only the sample's scatter."], "members": [{"member": "In:Ga:Zn = 0:2:1, cooled at 10 K/ps", "note": "Over 7 values, with a standard error of about 2.5. In 4, the form leaves a lasting rearrangement of the film.", "r²SCAN": 17.8, "LAK": 17.9, "HSE06": 18.4}, {"member": "In:Ga:Zn = 1:2:1, cooled at 10 K/ps", "note": "Over 4 values, with a standard error of about 4.5. In 1, the form leaves a lasting rearrangement of the film.", "r²SCAN": 18.0, "LAK": 18.1, "HSE06": 18.6}, {"member": "In:Ga:Zn = 3:2:1, cooled at 10 K/ps", "note": "Over 4 values, with a standard error of about 3.8.", "r²SCAN": 22.0, "LAK": 22.0, "HSE06": 22.7}], "agreement": {"margin": 6.3, "all methods": {"on_each_member's_sign": {"agree": 3, "disagree": 0}, "on_each_pair's_order": {"agree": 0, "disagree": 0, "too_close_to_tell": 3}}, "LAK against r²SCAN": {"on_each_member's_sign": {"agree": 3, "disagree": 0}, "on_each_pair's_order": {"agree": 0, "disagree": 0, "too_close_to_tell": 3}, "mean_difference": 0.0667, "mean_absolute_difference_as_percent_of_the_mean_size": 0.3, "mean_absolute_difference_in_changes_between_members_as_percent_of_their_mean_size": null}, "HSE06 against r²SCAN": {"on_each_member's_sign": {"agree": 3, "disagree": 0}, "on_each_pair's_order": {"agree": 0, "disagree": 0, "too_close_to_tell": 3}, "mean_difference": 0.633, "mean_absolute_difference_as_percent_of_the_mean_size": 3.3, "mean_absolute_difference_in_changes_between_members_as_percent_of_their_mean_size": null}}}, {"quantity": "the mean over a film of the size of ⁷¹Ga's C_Q at the nearest metal to an H on metal at charge 0, in MHz", "methods_and_checks": ["Plane-wave PAW DFT in VASP 6.6.1, with the potentials In_d, Ga_d_GW, Zn, O and H, at 450 eV, in a periodic amorphous cell of about 72 metal atoms, made self-consistent at the one k-point (¼, ¼, ¼). Each run begins with a rough one in PBEsol, which in a charged cell gives a BRMIX warning, as it starts from neutral atoms. Every run is a single point at a structure that r²SCAN relaxed in our DFT code, in a cell that a learned potential had quenched. A defect's structure is a minimum from a search about one site. It needn't be the lowest there, nor its charge the stable one. The cell has one defect for about 100 O, and a uniform background cancels any charge. Its O are matched to the perfect film's by the least movement, which also names any vacant site, and a distance from the defect is from the nearest of that site and its H. r²SCAN and LAK are meta-GGAs, and HSE06 is a screened hybrid. A quadrupole coupling, as NMR sees it, is C_Q = eQV_zz/h, where V_zz is the largest principal value in size of the electric field gradient at the nucleus, with the atoms at rest and no spin. η is that tensor's asymmetry, from 0 to 1, and near 1 the sign of C_Q means little. Q is 2.85783 for ²H, −25.58 for ¹⁷O, 772 for ¹¹⁵In, 107 for ⁷¹Ga and 122 for ⁶⁷Zn, in mb (Pyykkö, Mol. Phys. 116, 1328, 2018), the last good to 8%. The cores are frozen, so their polarisation is left out. The atoms described are any H, any hydroxyl's O, the nearest metal to any H on metal and, where electrons are trapped, the nearby metal or pair of metals whose spheres gain most s electrons in r²SCAN. Beside an H, those must also match the metals that hold the electrons in our DFT code. If that leaves no O or no metal, the most changed one is added, which is that within 4 Å whose 1s level the defect moves most, up or down. In, Ga and Zn count as bonded to O within 2.65, 2.35 and 2.5 Å, and to H within 2.45, 2.2 and 2.25, and H to O within 1.3. Against PySCF's r²SCAN with all electrons in 11 small molecules, the gradients at In, Ga and Zn were on average 10 to 12% too small with the usual potentials, and 2 to 4% with semicore ones, which free the next s and p shells. With either they were about 4% too small at O, and 3% too large at H. In four cells of amorphous InGaZnO₄, semicore potentials raised In's by 10%, Ga's by 9% and Zn's by 4%. No value here is corrected for that. In five defects' cells with the usual potentials, a cutoff of 600 eV or four k-points moved an element's in r²SCAN by under 1% on average. No larger cell was tried, and no second code has repeated a film. Against seven measured couplings of Zn, Ga and O in crystalline oxides and hydroxides, r²SCAN's median miss was 20%, which misses our bar of 15%, LAK's 20% and HSE06's 18%. r²SCAN's were 20 to 26% too small at three Ga, 43% at the one Zn, and up to 17% too large at three O. With semicore potentials, which we tried afterwards, its median miss was 18%. We found none at In or H, or in a film. Sites with no such form, which can be most of them, give no value. Two sites that lead to one form count once, and a quantity is over those that have it in all its methods. The methods share their atoms, so they can agree on a difference that is only the sample's scatter."], "members": [{"member": "In:Ga:Zn = 0:2:1, cooled at 10 K/ps", "note": "Over 15 values, with a standard error of about 1.8.", "r²SCAN": 19.8, "LAK": 19.7, "HSE06": 20.2}, {"member": "In:Ga:Zn = 1:2:1, cooled at 10 K/ps", "note": "Over 9 values, with a standard error of about 2.3. In 3, the form leaves a lasting rearrangement of the film.", "r²SCAN": 18.4, "LAK": 18.5, "HSE06": 19.0}, {"member": "In:Ga:Zn = 3:2:1, cooled at 10 K/ps", "note": "Over 9 values, with a standard error of about 3.6. In 4, the form leaves a lasting rearrangement of the film.", "r²SCAN": 16.5, "LAK": 16.5, "HSE06": 16.9}], "agreement": {"margin": 5.1, "all methods": {"on_each_member's_sign": {"agree": 3, "disagree": 0}, "on_each_pair's_order": {"agree": 0, "disagree": 0, "too_close_to_tell": 3}}, "LAK against r²SCAN": {"on_each_member's_sign": {"agree": 3, "disagree": 0}, "on_each_pair's_order": {"agree": 0, "disagree": 0, "too_close_to_tell": 3}, "mean_difference": 0.0, "mean_absolute_difference_as_percent_of_the_mean_size": 0.4, "mean_absolute_difference_in_changes_between_members_as_percent_of_their_mean_size": null}, "HSE06 against r²SCAN": {"on_each_member's_sign": {"agree": 3, "disagree": 0}, "on_each_pair's_order": {"agree": 0, "disagree": 0, "too_close_to_tell": 3}, "mean_difference": 0.467, "mean_absolute_difference_as_percent_of_the_mean_size": 2.6, "mean_absolute_difference_in_changes_between_members_as_percent_of_their_mean_size": null}}}]}